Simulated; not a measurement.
{"material": "amorphous Al₇₈Si₂₂ oxynitride with 20% N", "family": "silicate glasses and oxynitrides", "design": {"base": "Al", "second": "Si", "second_percent": 22, "third": null, "third_percent": 0, "fourth": null, "fourth_percent": 0, "nitrogen": 20}, "nominal_atomic_percent": {"Al": 31.66, "N": 11.88, "O": 47.53, "Si": 8.93}, "method": "One cell of this glass, which learned potentials quenched from the melt and DFT then relaxed. One cell's values scatter about the glass's. Springs kept the hot anions from pairing. So fast a quench leaves more disorder than a real glass has, and the composition may really crystallise or unmix. VASP then calculated the cells in r²SCAN+rVV10 at one k-point, without spin. A cell counts as relaxed if no force is over 0.15 eV/Å. A learned potential proposes how the ions follow a strain or a field, and directions in which it slides are pinned. That can leave one cell's modulus a fifth too high. The moduli are Voigt's averages, an upper bound. Neighbours are counted within 1.32 times the cation's usual distance to its three nearest anions, and their means are over the cations. The mean bond length averages each kind of bond's median. The formation energy is from the elements' crystals and molecules, whose runs had their own cutoff and k-meshes, with no correction. The electrons' responses are plain r²SCAN's. The spectrum is of independent electrons on a finer mesh, with the empty bands raised by HSE06's shift. Tauc's line is fitted where α is 30,000 to 200,000 per cm, and no gap is given where it ends well below the cells' lowest transitions. The index is at 633 nm, from ε∞ in a finite field, with that spectrum's dispersion.", "check_against_measurements": {"summary": "Against measurements on dense films and bulk glasses of oxides and oxynitrides, this method's mean error, and its root-mean-square error in a change, were: density 1% low and 5% (45 cases); Young's modulus 18% low and 21% (29 cases); index 1% high and 3% (34 cases); dielectric constant κ 3% low and 37% (76 cases); Tauc gap 13% low and 23% (31 cases, and 1 with no value). Over amorphous materials of all sorts, they were 1% high and 2% for 50 bond lengths, and 1% high and 13% for 53 coordination numbers. No formation energy or thermal conductivity was compared.", "properties": {"density": {"bar": "met", "least_change_taken_as_resolved": "12%"}, "Young's modulus": {"bar": "missed, with an error in a change of 21% (23% among films), against a bar of 11% and 64% for predicting no change", "least_change_taken_as_resolved": "26%"}, "refractive index": {"bar": "missed, with an error in a change of 4.1% among films, against a bar of 3.5% and 19% for predicting no change", "least_change_taken_as_resolved": "7%"}, "dielectric constant κ": {"bar": "missed, with an error in a change of 37% (45% among films), against a bar of 15% and 90% for predicting no change", "least_change_taken_as_resolved": "57%"}, "Tauc gap": {"bar": "missed, with an error in a change of 23%, against a bar of 9% and 39% for predicting no change", "least_change_taken_as_resolved": "26%"}, "mean bond length": {"bar": "missed, with an error in a change of 2.7% among films, against a bar of 2% and 22% for predicting no change", "least_change_taken_as_resolved": "4%"}, "mean coordination number": {"bar": "missed, with an error in a change of 13% (15% among films), against a bar of 10% and 69% for predicting no change", "least_change_taken_as_resolved": "17%"}}}, "atoms_in_the_cell": {"Al": 32, "N": 12, "O": 48, "Si": 9}, "density_g_per_cm3": 3.089, "youngs_modulus_gpa": 169.304, "mean_coordination": 4.366, "mean_bond_length_angstrom": 1.808, "formation_energy_ev_per_atom": -2.708, "bulk_modulus_gpa": 112.728, "shear_modulus_gpa": 67.739, "failures": [], "structure_from_the_learned_potential": {"cubic_cell_side_angstrom": 10.355, "positions_angstrom": {"Al": [[2.153, 6.839, 1.947], [9.02, 5.273, 5.759], [5.121, 6.565, 1.147], [6.344, 2.115, 3.499], [5.044, 3.027, 6.104], [7.493, 5.532, 10.173], [6.065, 9.478, 2.031], [7.784, 8.33, 7.301], [4.117, 8.601, 7.065], [1.303, 4.39, 5.409], [5.169, 5.138, 8.723], [9.739, 9.484, 5.823], [6.311, 4.794, 2.986], [7.542, 3.3, 7.734], [7.406, 7.554, 4.588], [4.834, 7.437, 3.968], [1.254, 1.558, 2.178], [3.47, 1.178, 4.334], [6.106, 0.57, 7.993], [10.071, 2.175, 4.795], [2.915, 9.605, 1.126], [0.104, 4.269, 8.199], [3.537, 3.779, 3.356], [0.21, 8.817, 2.079], [10.197, 7.48, 10.047], [8.183, 10.094, 10.211], [0.512, 7.188, 7.107], [2.981, 7.284, 9.262], [2.006, 2.228, 6.682], [3.25, 6.021, 6.077], [4.043, 1.651, 1.054], [6.354, 10.037, 4.955]], "N": [[3.631, 7.779, 5.296], [4.073, 5.779, 10.112], [6.194, 8.652, 3.686], [3.031, 2.082, 2.736], [7.152, 9.236, 8.797], [7.618, 0.022, 1.595], [4.895, 4.815, 6.83], [7.524, 3.478, 3.179], [6.049, 6.031, 4.373], [2.164, 4.952, 1.674], [6.636, 3.97, 9.337], [9.745, 1.768, 2.932]], "O": [[5.546, 9.768, 6.597], [8.331, 2.876, 0.718], [8.799, 6.526, 9.832], [2.837, 9.594, 7.739], [1.872, 1.508, 8.192], [9.846, 0.827, 5.816], [1.45, 2.466, 4.983], [0.91, 8.545, 5.747], [0.946, 2.591, 0.847], [6.686, 5.714, 1.433], [5.807, 2.157, 1.237], [0.576, 4.749, 9.8], [2.744, 7.982, 0.565], [6.416, 2.133, 6.925], [7.902, 9.12, 5.646], [1.399, 10.15, 1.897], [5.215, 0.851, 4.165], [7.568, 0.85, 4.12], [9.783, 5.705, 7.291], [1.496, 3.853, 7.121], [9.888, 4.433, 1.994], [8.841, 6.651, 4.76], [1.183, 7.328, 8.817], [2.538, 10.123, 4.524], [7.248, 1.283, 9.399], [3.643, 2.003, 5.993], [2.927, 4.742, 4.683], [6.33, 6.546, 9.114], [9.501, 9.419, 3.379], [0.456, 7.223, 1.345], [9.515, 8.415, 7.357], [1.47, 6.118, 5.979], [9.199, 3.119, 7.965], [5.195, 3.354, 4.297], [4.574, 8.465, 8.961], [7.457, 4.578, 6.348], [9.933, 3.988, 5.013], [5.957, 8.143, 0.752], [4.591, 1.092, 8.61], [4.636, 4.512, 2.123], [9.676, 9.176, 0.226], [4.469, 10.202, 1.718], [3.526, 6.868, 7.619], [1.673, 7.951, 3.291], [2.919, 0.521, 10.306], [6.701, 7.093, 6.574], [3.653, 3.102, 0.064], [4.038, 7.01, 2.469]], "Si": [[6.887, 2.564, 0.053], [3.058, 0.561, 8.66], [8.615, 0.371, 2.923], [0.779, 4.185, 0.928], [3.548, 4.508, 0.773], [6.2, 5.609, 6.02], [8.872, 3.191, 2.241], [6.048, 8.144, 9.462], [2.191, 8.58, 4.717]]}}, "structure_relaxed_by_dft": {"cubic_cell_side_angstrom": 10.333, "positions_angstrom": {"Al": [[2.159, 6.808, 1.959], [9.008, 5.274, 5.753], [5.112, 6.531, 1.156], [6.312, 2.099, 3.448], [5.046, 3.021, 6.04], [7.472, 5.499, 10.156], [6.053, 9.458, 2.02], [7.755, 8.313, 7.284], [4.126, 8.58, 7.058], [1.302, 4.394, 5.406], [5.135, 5.158, 8.671], [9.705, 9.458, 5.801], [6.278, 4.754, 2.988], [7.533, 3.298, 7.714], [7.402, 7.549, 4.562], [4.828, 7.424, 3.958], [1.236, 1.537, 2.164], [3.448, 1.195, 4.321], [6.097, 0.582, 7.973], [10.034, 2.177, 4.793], [2.897, 9.574, 1.137], [0.127, 4.282, 8.195], [3.461, 3.811, 3.285], [0.21, 8.762, 2.09], [10.183, 7.438, 10.035], [8.184, 10.06, 10.188], [0.509, 7.191, 7.092], [2.977, 7.277, 9.244], [2.014, 2.236, 6.678], [3.251, 6.007, 6.063], [4.027, 1.635, 1.049], [6.335, 10.028, 4.946]], "N": [[3.634, 7.772, 5.296], [4.05, 5.77, 10.082], [6.181, 8.639, 3.672], [3.007, 2.078, 2.713], [7.139, 9.217, 8.79], [7.606, 0.03, 1.583], [4.878, 4.801, 6.782], [7.514, 3.46, 3.193], [6.052, 6.027, 4.353], [2.184, 4.902, 1.708], [6.598, 3.961, 9.3], [9.726, 1.761, 2.923]], "O": [[5.541, 9.752, 6.59], [8.302, 2.924, 0.711], [8.796, 6.467, 9.813], [2.828, 9.565, 7.708], [1.849, 1.501, 8.181], [9.783, 0.829, 5.813], [1.442, 2.464, 4.992], [0.908, 8.537, 5.741], [0.936, 2.575, 0.835], [6.679, 5.691, 1.432], [5.792, 2.151, 1.245], [0.642, 4.754, 9.786], [2.74, 7.953, 0.574], [6.407, 2.136, 6.899], [7.873, 9.101, 5.628], [1.379, 10.11, 1.9], [5.19, 0.856, 4.161], [7.539, 0.843, 4.101], [9.773, 5.701, 7.283], [1.525, 3.87, 7.123], [9.883, 4.429, 2.005], [8.841, 6.66, 4.765], [1.188, 7.324, 8.797], [2.533, 10.106, 4.505], [7.244, 1.289, 9.368], [3.641, 1.999, 5.987], [2.914, 4.745, 4.663], [6.313, 6.531, 9.108], [9.473, 9.379, 3.385], [0.467, 7.169, 1.35], [9.485, 8.398, 7.336], [1.475, 6.123, 5.976], [9.194, 3.139, 7.95], [5.167, 3.359, 4.238], [4.557, 8.455, 8.952], [7.448, 4.584, 6.343], [9.913, 3.99, 5.008], [5.935, 8.117, 0.763], [4.583, 1.072, 8.617], [4.634, 4.507, 2.085], [9.661, 9.121, 0.24], [4.459, 10.177, 1.704], [3.556, 6.832, 7.615], [1.665, 7.916, 3.299], [2.893, 0.506, 10.288], [6.658, 7.092, 6.559], [3.654, 3.077, 0.04], [4.024, 6.982, 2.473]], "Si": [[6.862, 2.568, 0.044], [3.04, 0.549, 8.644], [8.598, 0.366, 2.918], [0.789, 4.17, 0.94], [3.543, 4.486, 0.739], [6.186, 5.605, 5.998], [8.851, 3.194, 2.244], [6.033, 8.132, 9.451], [2.192, 8.563, 4.717]]}}, "run_times": ["melt and quench on the learned potential PET-MAD-S 1.6 (with VASP's single points, to correct its pressure), 6 runs (101 atoms): 2,964 to 5,857 s each on 4 vCPUs (AMD EPYC, Intel Xeon).", "r²SCAN+rVV10 relaxation in VASP, 6 runs (101 atoms): 212 to 661 s each on 16 vCPUs (AMD EPYC, Intel Xeon).", "r²SCAN response to a field in VASP, 4 runs (101 atoms): 616 to 1,131 s each on 16 vCPUs (AMD EPYC).", "r²SCAN+rVV10 force constants in VASP, 4 runs (101 atoms): 408 to 669 s each on 16 vCPUs (AMD EPYC).", "r²SCAN+rVV10 elastic constants in VASP, 6 runs (101 atoms): 649 to 1,025 s each on 16 vCPUs (AMD EPYC, Intel Xeon).", "HSE06 levels in VASP, 4 runs (101 atoms): 93 to 116 s each on 16 vCPUs (AMD EPYC).", "r²SCAN optical spectrum in VASP, 4 runs (101 atoms): 269 to 437 s each on 16 vCPUs (AMD EPYC, Intel Xeon)."]}